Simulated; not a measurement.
{"formula": "K5Na3Mo4O16", "space_group": "P1", "property": "point defect", "of": {"defect": "interstitial O"}, "method": {"name": "HSE06 supercell at one k-point, with the atoms held where r²SCAN left them after a search in PBEsol, and corrected for its size", "program": "VASP 6.6.1, with our DFT code for the band gap and the permittivities, and pydefect 0.10.1 for the correction"}, "notes": ["Charges from +2 to −2 were calculated, in a supercell of 84 atoms whose images lie 10.2 Å apart. There, at one mean-value k-point, away from Γ, VASP relaxed 16 defect structures with PBEsol, and then, with r²SCAN, the best at each charge that the defect held. A relaxation stops, often at its first step in the second functional, once it is predicted to gain under 4 meV more in the first or 8 meV in the second, and that gain is counted. One that runs out of steps may have up to 50 meV left. The size correction (after Kumagai and Oba) uses a static permittivity of 6.0 to 8.2 by axis.", "Only its likeliest places were calculated, so a lower one may have been missed.", "The remaining notes are on the crystal's structure and ground state.", "In a wide-gap oxide of Ti, V, Nb, Ta, Mo or W, the gap in r²SCAN is typically 0 to 15% below the measured edge of absorption, by our tests."], "caution": "Some of these results are doubtful; see the notes after them.", "values": {"stable_charges": null, "transition_levels": null}, "structure": {"cell": {"a": 5.924, "b": 5.942, "c": 15.027, "alpha": 90.99, "beta": 89.56, "gamma": 119.13}, "sites": [["K", "1a", 0, 0, 0], ["K", "1a", 0.092, 0.0808, 0.4989], ["K", "1a", 0.4081, 0.7124, 0.1714], ["K", "1a", 0.6388, 0.3052, 0.8316], ["K", "1a", 0.7844, 0.4251, 0.3357], ["Na", "1a", 0.3369, 0.6683, 0.6787], ["Na", "1a", 0.705, 0.3585, 0.082], ["Na", "1a", 0.725, 0.3771, 0.5894], ["Mo", "1a", 0.0089, 1.0139, 0.7227], ["Mo", "1a", 0.0715, 0.0484, 0.2226], ["Mo", "1a", 0.3383, 0.6676, 0.9411], ["Mo", "1a", 0.4262, 0.7346, 0.4535], ["O", "1a", 0.0015, 0.5327, 0.9578], ["O", "1a", 0.0516, 0.1085, 0.8353], ["O", "1a", 0.1559, 0.5929, 0.5263], ["O", "1a", 0.3021, 0.225, 0.6675], ["O", "1a", 0.3169, 0.6342, 0.3435], ["O", "1a", 0.4117, 0.202, 0.2104], ["O", "1a", 0.4311, 0.7103, 0.8283], ["O", "1a", 0.4519, 0.4808, 0.9964], ["O", "1a", 0.4876, 0.973, -0.0041], ["O", "1a", 0.5732, 0.0733, 0.4673], ["O", "1a", 0.6389, 0.6221, 0.4865], ["O", "1a", 0.7585, 0.0526, 0.6735], ["O", "1a", 0.9464, 0.6915, 0.7081], ["O", "1a", 0.9367, 0.7466, 0.1657], ["O", "1a", 0.9529, 0.2314, 0.1678], ["O", "1a", 0.9652, 0.994, 0.3335]], "relaxed_in": "r²SCAN", "starting_structure": "a calculated one from the Materials Project"}, "ground_state": {"method": "r²SCAN", "program": "our DFT code", "energy_above_hull_meV_per_atom": 6, "magnetic_order": "none"}, "notes_on_the_results": {"notes": ["VASP then ran HSE06 on five of the defect's structures and on the perfect cell, with the atoms held. Those are the states that were stable in r²SCAN or might become so, and the hybrid hasn't tested any other charge. The valence-band top is the perfect cell's highest level, moved by r²SCAN's step from its k-point to the true top, and the gap of 5.9 eV is HSE06's by our DFT code.", "Its levels in HSE06 aren't settled, since not every run finished soundly.", "Counting from the valence-band top, the study from r²SCAN's energies, in the same gap, has (+1/0) at 1.28 eV; (0/−1) at 3.45 eV; (−1/−2) at 3.85 eV.", "These further numbers aren't settled. By HSE06's own states, at +1, 0, −1 and −2, (+1/0) lies 1.34 eV above the valence-band top, (0/−1) lies 2.13 eV below the conduction-band bottom and (−1/−2) lies 1.97 eV below the conduction-band bottom.", "The remaining notes are on the crystal's structure and ground state.", "The crystal's relaxation moved far from the starting structure."], "on_the_method": {"known_error": "This sort of defect wasn't checked systematically, but donors' levels deeper than 0.1 eV were 0.3 eV from measured ones on average, and anion vacancies' 0.5 eV."}}, "run_times": {"this_property": ["Our DFT code, r²SCAN single point (28 atoms, 24 k-points): 16 s on 16 vCPUs (Intel Xeon).", "Our DFT code, HSE06 single point with band energies (28 atoms, 12 k-points, bands at 3 k-points): 3.5 min on 16 vCPUs (Intel Xeon).", "Our DFT code, r²SCAN single point with band energies (28 atoms, 50 k-points, bands at 4 k-points): 12 s on 16 vCPUs (AMD EPYC).", "Our DFT code, r²SCAN DFPT Γ-point phonons, permittivity and Born charges with their ground state (28 atoms, 24 k-points, further k-points of its own for the field's response): 89 s on 16 vCPUs (AMD EPYC).", "pydefect, finite-size charge corrections, 18 runs: 2 to 4 s each on 4 vCPUs, summing to 50 s.", "Its runs, timed or not, include those on the perfect crystal, and the semilocal search for the defect's structures."]}}